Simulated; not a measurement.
{"formula": "Li4SnGeO6", "space_group": "C2", "property": "Mössbauer parameters", "of": {"nucleus": "119Sn"}, "method": {"name": "r²SCAN", "program": "dft", "known_error": "In our tests its isomer shifts missed 27 measured ones by 0.12 mm/s on average, and its splittings were typically a quarter off, and too large for tin(II)."}, "notes": ["The parameters are for atoms at rest. Velocities are for the γ ray of 23.87 keV. The splitting has the sign of eQVzz, for the excited level's tabulated quadrupole moment Q of −132 mb (Stone, IAEA, INDC(NDS)-0833, 2021).", "The isomer shift is against CaSnO₃ or SnO₂, from the density at the nucleus by a straight line that is fitted to the measured shifts of 27 sites. How well it ranks similar crystals hasn't been tested.", "Spin–orbit coupling is left out, which can move the gradients at and beside Sn. In our tests it moved some heavy elements' by next to nothing, and Bi's in Bi₂Se₃ by over half.", "The remaining notes are on the crystal's structure and ground state.", "The gap in r²SCAN is typically 20 to 30% too narrow, by our tests."], "structure": {"cell": {"a": 5.123, "b": 8.912, "c": 5.112, "beta": 109.08}, "sites": [["Li", "2a", 0, 0, 0], ["Li", "2a", 0, 0.3119, 0], ["Li", "2a", 0, 0.6787, 0], ["Li", "2b", 0, 0.8334, 0.5], ["Sn", "2b", 0, 0.4992, 0.5], ["Ge", "2b", 0, 0.1655, 0.5], ["O", "4c", 0.2184, 0.3226, 0.73], ["O", "4c", 0.2326, 0.1606, 0.2743], ["O", "4c", 0.2366, 0.0174, 0.7284]], "relaxed_in": "r²SCAN", "starting_structure": "a calculated one from the Open Quantum Materials Database"}, "values": {"sites": {"Sn": {"isomer_shift_mm_per_s": 0.19, "quadrupole_splitting_mm_per_s": -0.36, "Vzz_1e21_V_per_m2": 4.35, "asymmetry": 0.16, "Vzz_axis": "at 55° to its shortest bond (to O)"}}}, "ground_state": {"method": "r²SCAN", "program": "dft", "energy_above_hull_meV_per_atom": 11, "magnetic_order": "none"}, "notes_on_the_results": {"notes": ["By Löwdin's projections, Sn's valence shell holds 0.81 s and 1.55 p electrons, of which the p orbital along the axis of Vzz holds 0.52 electrons, and the two across it 0.52 each on average. These counts move charge from anions to cations, so they compare only between sites with like neighbours, and to about 0.03 electron. In our tests an imbalance of under 0.2 electron followed the gradient poorly. In a few test crystals an s electron was worth about +3.6 mm/s of shift, and a p electron −0.4."]}, "run_times": {"this_property": ["r²SCAN single point with electric field gradients (12 atoms, 360 k-points): 20 s on 4 vCPUs (Intel Xeon).", "r²SCAN single point (12 atoms, 360 k-points): 30 s on 4 vCPUs (Intel Xeon).", "Together these used 3.3 vCPU-minutes."]}}